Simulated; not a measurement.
{"formula": "CaLaBiTe", "space_group": "R3m", "property": "effective masses", "method": {"name": "r²SCAN+rVV10 without spin–orbit coupling or phonons, as the bare bands' conductivity masses, averaged over each edge's carriers at 300 K", "program": "The DFT code and BoltzTraP2 26.3.1", "known_error": "Without spin–orbit coupling, masses in compounds of Tl, Pb, Bi, Po or At can be far off, and in our tests on two lead chalcogenides were about four times the measured ones or more."}, "notes": ["A carrier's mass is the harmonic mean over directions.", "The distance to the next band is the least at one k-point, among the states within 0.1 eV of the edge.", "Spin–orbit coupling on its heavy atoms can change the masses markedly.", "Spin–orbit coupling splits a degenerate valence top, and can make the holes' density-of-states mass lighter.", "Coordinates of k are in the reciprocal axes of the conventional cell.", "The remaining notes are on the crystal's structure and ground state.", "The ground state's two gaps alone don't show whether spin–orbit coupling has inverted the bands.", "Without spin–orbit coupling, the gap in r²SCAN+rVV10 of a compound of Pb, Bi or Po can be far wider than the real one, as it is in PbTe and Bi₂Te₃.", "With spin–orbit coupling a gap in r²SCAN+rVV10 is usually too narrow, unless the bands are inverted, so it needn't be nearer the real one than the gap without."], "structure": {"cell": {"a": 4.63, "c": 22.344}, "sites": [["Ca", "3a", 0, 0, 0], ["La", "3a", 0, 0, 0.4948], ["Bi", "3a", 0, 0, 0.7472], ["Te", "3a", 0, 0, 0.2498]], "relaxed_in": "r²SCAN+rVV10", "starting_structure": "a calculated one from the Alexandria database"}, "values": {"electron_mass_mₑ": 0.31, "electron_masses_by_direction_mₑ": {"in the ab plane": 0.32, "along c": 0.3}, "electron_density_of_states_mass_mₑ": 0.86, "effective_density_of_conduction_states_at_300_K_per_cm3": 2e+19, "conduction_bottom_at": "zone-boundary point k = (0, 0.5, 1)", "distance_to_the_next_conduction_band_eV": 1.49, "hole_mass_mₑ": 0.56, "hole_masses_by_direction_mₑ": {"in the ab plane": 0.53, "along c": 0.63}, "hole_density_of_states_mass_mₑ": 0.82, "effective_density_of_valence_states_at_300_K_per_cm3": 1.9e+19, "valence_top_at": "Γ", "distance_to_the_next_valence_band_eV": 0.0}, "ground_state": {"method": "r²SCAN+rVV10", "program": "dft", "energy_above_hull_meV_per_atom": 68, "magnetic_order": "none"}, "notes_on_the_results": {"notes": ["Two bands meet at the valence top, to within 5 meV."]}, "run_times": {"this_property": ["r²SCAN+rVV10 single point with band energies, 4 runs (4 atoms, 196 k-points): from 12 s (bands at 48 k-points) to 21 s (bands at 196 k-points) on 4 vCPUs (AMD EPYC), summing to 70 s.", "r²SCAN+rVV10 single point with band energies, 2 runs (4 atoms, 196 k-points, bands at 320 k-points): 11 to 13 s each on 16 vCPUs (AMD EPYC).", "BoltzTraP2, band interpolation and Boltzmann transport (4 atoms, 4 bands, 711 irreducible k-points): 28 s on 4 vCPUs (AMD EPYC).", "Together these used 13 vCPU-minutes."]}}